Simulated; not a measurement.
{"formula": "TlCuPO4", "space_group": "C2/c", "property": "phonon spectrum", "method": {"name": "harmonic phonons by finite displacements in r²SCAN", "program": "The DFT code for the forces and phonopy 4.13 for the dynamical matrices, with our own scripts for the force constants, their interpolation and the sums", "known_error": "In our tests of r²SCAN on magnetic insulators, mostly with a U, the highest optical frequency at Γ, without any longitudinal shift, was typically 1% from the measured one and at worst 35% (17 crystals), and the entropy, which lacks the spins' part, up to 22% too low (4). Those tests had phonopy's usual interpolation, and not this one, which hasn't been tested against measurement. It's least sure for the softest sound waves, which it can make too stiff or too soft, and so for the displacements, above all in layers, chains or molecules."}, "notes": ["The LO–TO splitting is from Born charges and ε∞ found by perturbation theory with PBEsol+U, on the crystal as relaxed in PBEsol+U, with a U of 7 eV on Cu, so the longitudinal modes and the highest frequency are less sure than the rest.", "The optical frequencies at Γ are without the shift of the longitudinal modes.", "On a superlattice under 10 Å across the displacements may be off by 5% or more, since it has few of the long waves on which they rest.", "The sums over the modes are given whether or not the crystal survives to each temperature, and leave out anharmonicity, thermal expansion and the spins' part.", "An instability between the calculated wavevectors could be missed, as could a weak one to a uniform strain.", "The Debye temperature is that of a Debye spectrum with the same mean frequency, and can lie far from the usual one, which rests on the sound waves.", "Wavevectors q are in the reciprocal axes of the conventional cell.", "The vibrations are calculated without spin–orbit coupling, which can shift them with such heavy atoms.", "The remaining notes are on the crystal's structure and ground state.", "r²SCAN can choose the wrong magnetic order, or give one to a crystal that really has none."], "caution": "The crystal's structure or ground state is in some doubt; see the notes after the results.", "structure": {"cell": {"a": 6.737, "b": 6.938, "c": 17.953, "beta": 93.55}, "sites": [["Tl", "8f", 0.0076, 0.2056, 0.4378], ["Cu", "8f", 0.2484, 0.0755, 0.7494], ["P", "8f", 0.0299, 0.3259, 0.8538], ["O", "8f", 0.0937, 0.1409, 0.6602], ["O", "8f", 0.0944, 0.4888, 0.1616], ["O", "8f", 0.1252, 0.3314, 0.9322], ["O", "8f", 0.1965, 0.3252, 0.7948]], "relaxed_in": "r²SCAN", "starting_structure": "a calculated one from the Materials Project"}, "values": {"has_imaginary_modes": false, "highest_frequency_cm-1": 1144, "optical_frequencies_at_gamma_cm-1": [25, 28, 33, 38, 41, 42, 48, 54, 58, 61, 65, 65, 66, 81, 93, 118, 120, 121, 122, 126, 128, 138, 138, 173, 174, 186, 190, 196, 196, 221, 228, 239, 240, 277, 277, 285, 288, 288, 289, 316, 318, 355, 355, 357, 368, 383, 383, 403, 403, 482, 482, 531, 532, 538, 539, 552, 553, 582, 584, 584, 602, 624, 624, 644, 644, 856, 863, 863, 867, 948, 948, 949, 950, 994, 994, 1009, 1009, 1089, 1128, 1129, 1139], "highest_longitudinal_frequency_at_gamma_cm-1": 1142, "frequencies_at_zone_boundary_cm-1": {"q = (0, 0, 1/2)": [11, 11, 18, 18, 28, 28, 40, 40, 46, 46, 54, 54, 62, 62, 69, 69, 98, 98, 120, 120, 121, 121, 127, 127, 138, 138, 174, 174, 189, 189, 196, 196, 224, 224, 240, 240, 277, 277, 286, 286, 290, 290, 318, 318, 355, 355, 368, 368, 383, 383, 403, 403, 482, 482, 531, 531, 539, 539, 553, 553, 584, 584, 602, 602, 624, 624, 644, 644, 863, 863, 867, 867, 948, 948, 950, 950, 994, 994, 1009, 1009, 1129, 1129, 1139, 1139], "q = (1, 0, 0)": [28, 33, 35, 37, 40, 41, 44, 46, 47, 51, 56, 60, 67, 70, 103, 104, 114, 115, 117, 121, 136, 141, 145, 146, 148, 150, 163, 163, 207, 209, 216, 217, 219, 225, 225, 226, 260, 260, 264, 264, 288, 289, 294, 299, 338, 339, 352, 355, 401, 405, 420, 426, 518, 519, 537, 538, 542, 543, 556, 556, 563, 568, 595, 597, 604, 604, 637, 637, 857, 858, 884, 884, 961, 962, 987, 987, 1005, 1006, 1036, 1036, 1092, 1095, 1104, 1106], "q = (1, 0, 1/2)": [30, 30, 38, 38, 41, 41, 44, 44, 48, 48, 58, 58, 69, 69, 104, 104, 114, 114, 119, 119, 138, 138, 146, 146, 149, 149, 163, 163, 208, 208, 217, 217, 222, 222, 226, 226, 260, 260, 264, 264, 288, 288, 296, 296, 339, 339, 354, 354, 403, 403, 423, 423, 518, 518, 538, 538, 542, 542, 556, 556, 565, 565, 596, 596, 604, 604, 637, 637, 858, 858, 884, 884, 961, 961, 987, 987, 1006, 1006, 1036, 1036, 1093, 1093, 1105, 1105], "q = (1/2, 1/2, 1/2)": [30, 33, 34, 37, 41, 42, 42, 52, 52, 55, 59, 62, 69, 70, 85, 88, 88, 94, 118, 120, 125, 128, 136, 147, 162, 162, 172, 177, 197, 199, 206, 208, 215, 216, 225, 228, 244, 249, 275, 279, 303, 304, 319, 320, 332, 333, 354, 354, 399, 399, 401, 401, 514, 515, 529, 530, 545, 547, 549, 556, 576, 576, 592, 593, 627, 628, 636, 637, 856, 856, 869, 870, 952, 952, 959, 959, 1015, 1018, 1030, 1035, 1091, 1102, 1112, 1118], "q = (1/2, 1/2, 0)": [31, 32, 35, 37, 40, 42, 42, 51, 52, 56, 60, 60, 68, 71, 86, 86, 89, 96, 118, 119, 127, 127, 141, 142, 160, 161, 175, 176, 198, 198, 206, 207, 214, 219, 225, 228, 244, 246, 278, 278, 303, 303, 318, 320, 332, 333, 354, 354, 399, 399, 400, 401, 514, 514, 529, 530, 546, 546, 548, 556, 575, 577, 592, 592, 627, 628, 636, 637, 856, 856, 869, 870, 952, 952, 959, 959, 1015, 1019, 1031, 1034, 1096, 1096, 1114, 1118]}, "dispersion_cm-1": {"(ζ, 0, 0)": {"ζ = 0": [0, 0, 0, 25, 28, 33, 38, 41, 42, 48, 54, 58, 61, 65, 65, 70, 87, 93, 118, 120, 121, 122, 126, 128, 138, 138, 174, 182, 186, 190, 196, 196, 221, 228, 239, 242, 277, 277, 285, 287, 289, 315, 316, 318, 355, 355, 366, 368, 383, 383, 403, 405, 482, 482, 531, 532, 539, 550, 552, 553, 583, 584, 584, 602, 624, 624, 644, 644, 863, 863, 867, 880, 948, 948, 950, 969, 994, 994, 1009, 1009, 1111, 1128, 1129, 1139], "ζ = 1/2*": [29, 29, 31, 36, 38, 38, 46, 48, 51, 56, 59, 64, 70, 70, 79, 88, 103, 106, 120, 122, 123, 126, 138, 139, 142, 142, 174, 181, 192, 193, 207, 207, 223, 223, 229, 238, 263, 263, 266, 273, 310, 313, 324, 324, 333, 334, 342, 342, 399, 399, 405, 411, 512, 513, 529, 529, 543, 545, 551, 551, 577, 582, 594, 597, 627, 628, 629, 630, 856, 859, 879, 883, 955, 956, 974, 976, 1002, 1002, 1019, 1019, 1093, 1105, 1113, 1122], "ζ = 1": [28, 33, 35, 37, 40, 41, 44, 46, 47, 51, 56, 60, 67, 70, 103, 104, 114, 115, 117, 121, 136, 141, 145, 146, 148, 150, 163, 163, 207, 209, 216, 217, 219, 225, 225, 226, 260, 260, 264, 264, 288, 289, 294, 299, 338, 339, 352, 355, 401, 405, 420, 426, 518, 519, 537, 538, 542, 543, 556, 556, 563, 568, 595, 597, 604, 604, 637, 637, 857, 858, 884, 884, 961, 962, 987, 987, 1005, 1006, 1036, 1036, 1092, 1095, 1104, 1106]}, "(0, ζ, 0)": {"ζ = 0": [0, 0, 0, 25, 28, 33, 38, 41, 42, 48, 58, 61, 64, 65, 66, 71, 81, 93, 118, 120, 121, 122, 126, 127, 138, 141, 173, 174, 186, 190, 196, 202, 221, 228, 239, 240, 277, 285, 287, 289, 289, 295, 316, 318, 355, 357, 360, 368, 383, 384, 403, 403, 482, 482, 531, 532, 538, 539, 552, 553, 582, 584, 584, 602, 624, 624, 644, 669, 856, 863, 863, 867, 948, 949, 949, 950, 994, 1009, 1009, 1051, 1089, 1128, 1129, 1140], "ζ = 1/2*": [29, 32, 35, 40, 40, 45, 46, 48, 49, 58, 61, 62, 72, 75, 88, 95, 102, 107, 110, 113, 125, 127, 133, 134, 165, 169, 177, 178, 179, 183, 206, 210, 224, 226, 226, 227, 248, 250, 265, 265, 310, 313, 324, 330, 338, 339, 340, 345, 401, 402, 403, 404, 519, 521, 527, 529, 535, 537, 552, 556, 572, 574, 581, 583, 632, 634, 637, 640, 857, 858, 872, 875, 955, 955, 958, 959, 1016, 1019, 1030, 1044, 1090, 1108, 1109, 1116], "ζ = 1": [28, 33, 35, 37, 40, 41, 44, 46, 47, 51, 56, 60, 67, 70, 103, 104, 114, 115, 117, 121, 136, 141, 145, 146, 148, 150, 163, 163, 207, 209, 216, 217, 219, 225, 225, 226, 260, 260, 264, 264, 288, 289, 294, 299, 338, 339, 352, 355, 401, 405, 420, 426, 518, 519, 537, 538, 542, 543, 556, 556, 563, 568, 595, 597, 604, 604, 637, 637, 857, 858, 884, 884, 961, 962, 987, 987, 1005, 1006, 1036, 1036, 1092, 1095, 1104, 1106]}, "(0, 0, ζ)": {"ζ = 0": [0, 0, 0, 25, 28, 33, 38, 41, 42, 48, 54, 58, 61, 65, 65, 69, 93, 102, 118, 120, 121, 122, 126, 128, 138, 138, 174, 174, 189, 190, 196, 196, 221, 228, 239, 241, 277, 277, 285, 287, 289, 291, 318, 318, 355, 355, 367, 368, 383, 383, 403, 403, 482, 482, 531, 532, 539, 539, 552, 553, 584, 584, 599, 602, 624, 624, 644, 644, 863, 863, 866, 867, 948, 948, 950, 950, 994, 994, 1009, 1009, 1128, 1129, 1134, 1139], "ζ = 1/4*": [6, 9, 11, 23, 25, 35, 36, 41, 42, 50, 52, 57, 61, 64, 67, 69, 94, 101, 119, 120, 121, 122, 126, 127, 138, 138, 174, 174, 189, 190, 196, 196, 222, 227, 239, 241, 277, 277, 286, 287, 289, 291, 318, 318, 355, 355, 367, 368, 383, 383, 403, 403, 482, 482, 531, 532, 539, 539, 553, 553, 584, 584, 600, 602, 624, 624, 644, 644, 863, 863, 866, 867, 948, 948, 950, 950, 994, 994, 1009, 1009, 1128, 1129, 1136, 1140], "ζ = 1/2": [11, 11, 18, 18, 28, 28, 40, 40, 46, 46, 54, 54, 62, 62, 69, 69, 98, 98, 120, 120, 121, 121, 127, 127, 138, 138, 174, 174, 189, 189, 196, 196, 224, 224, 240, 240, 277, 277, 286, 286, 290, 290, 318, 318, 355, 355, 368, 368, 383, 383, 403, 403, 482, 482, 531, 531, 539, 539, 553, 553, 584, 584, 602, 602, 624, 624, 644, 644, 863, 863, 867, 867, 948, 948, 950, 950, 994, 994, 1009, 1009, 1129, 1129, 1139, 1139]}}, "density_of_states": {"bin_width_cm-1": 100, "percent_of_modes": [20, 16, 13, 10, 4, 14, 5, 0, 5, 5, 6, 3]}, "mean_frequency_cm-1": 409, "mean_frequency_by_element_cm-1": {"Tl": 50, "Cu": 215, "P": 617, "O": 496}, "debye_temperature_of_the_mean_frequency_K": 785, "widest_gap_cm-1": 186, "branch_groups": [{"branches": 48, "range_cm-1": [0, 371], "kinetic_energy_percent": {"O": 43, "Tl": 25, "Cu": 23}}, {"branches": 4, "range_cm-1": [383, 426], "kinetic_energy_percent": {"O": 88}}, {"branches": 8, "range_cm-1": [482, 556], "kinetic_energy_percent": {"O": 79, "P": 17}}, {"branches": 8, "range_cm-1": [563, 669], "kinetic_energy_percent": {"O": 81, "P": 15}}, {"branches": 4, "range_cm-1": [855, 899], "kinetic_energy_percent": {"O": 73, "P": 26}}, {"branches": 4, "range_cm-1": [948, 987], "kinetic_energy_percent": {"O": 84, "P": 15}}, {"branches": 4, "range_cm-1": [994, 1051], "kinetic_energy_percent": {"O": 61, "P": 38}}, {"branches": 4, "range_cm-1": [1089, 1144], "kinetic_energy_percent": {"O": 57, "P": 43}}], "zero_point_energy_meV_per_atom": 76.1, "vibrational_free_energy_meV_per_atom": {"50 K": 75, "100 K": 72, "200 K": 58, "298 K": 37, "600 K": -61, "1000 K": -245}, "vibrational_entropy_J_per_K_mol_atoms": {"50 K": 4.1, "100 K": 9.1, "200 K": 17.4, "298 K": 23.8, "600 K": 37.9, "1000 K": 49.7}, "isochoric_heat_capacity_J_per_K_mol_atoms": {"50 K": 5.4, "100 K": 9.4, "200 K": 14.6, "298 K": 17.8, "600 K": 22.2, "1000 K": 23.8}, "isochoric_specific_heat_at_298_K_J_per_g_K": 0.343, "mean_on_site_force_constant_N_per_m": {"Tl": 39, "Cu": 236, "P": 936, "O": 324}, "rms_displacement_along_one_axis_at_298_K_Å": {"Tl": 0.145, "Cu": 0.1, "P": 0.095, "O": 0.122}, "rms_displacement_along_one_axis_at_0_K_Å": {"Tl": 0.044, "Cu": 0.043, "P": 0.043, "O": 0.062}, "rms_displacement_by_axis_at_298_K_Å": {"Tl": {"a": 0.132, "b": 0.158, "c": 0.145}, "Cu": {"a": 0.102, "b": 0.091, "c": 0.106}, "P": {"a": 0.1, "b": 0.094, "c": 0.092}, "O": {"a": 0.13, "b": 0.122, "c": 0.113}}}, "ground_state": {"method": "r²SCAN", "program": "dft", "energy_above_hull_meV_per_atom": 0, "magnetic_order": "antiferromagnetic"}, "notes_on_the_results": {"notes": ["The force constants are from frozen waves at 6 distinct wavevectors, on a superlattice that is at least 9 Å across. One 10.5 Å across wasn't run, since it might have passed our limits on one calculation's memory, time or number of runs. 2 further waves were calculated apart, and the interpolation doesn't use them.", "For the interpolation, each force constant, apart from the dipoles' part, which is summed by Ewald's method, is shared among its pair's periodic images, with weights that fall as the seventh power of their distance, and the shares are then adjusted to meet Born and Huang's conditions of rotational invariance and zero stress. That leaves the modes at the superlattice's own wavevectors as they were calculated.", "Calculated apart, the lowest mode is 20 cm⁻¹ at q = (0, 1/3, 0), where the interpolation gives 18, and 20 cm⁻¹ at q = (1/4, 0, 0), where the interpolation gives 19.", "The zone's boundary is listed only where a wave doubles the cell. The softest mode there has 51% of its kinetic energy on Tl, 20% on O and 20% on Cu, and moves the atoms mostly along b.", "The forces are those of its calculated antiferromagnetic order at 0 K.", "The dispersion's lines are in the reciprocal axes of the conventional cell, and run from Γ up to the wave that doubles the primitive cell. A point with * is interpolated, which is least sure for the lowest branches, and can make a real mode imaginary, or an imaginary one real. At ζ = 0 the longitudinal modes have their shift for that direction. On a superlattice under 10 Å across, a low mode with * can be off by half or more, as one was in our test of HfVGe.", "The remaining notes are on the crystal's structure and ground state.", "Without a U, the gap in r²SCAN of a compound with moments on an open d shell can be several times too narrow."]}, "run_times": {"this_property": ["r²SCAN single point, 236 runs (spin-polarised): from 34 s (28 atoms, 64 k-points) to 9.2 min (224 atoms, 8 k-points) on 16 vCPUs, summing to 12 h.", "PBEsol+U single point, 2 runs (28 atoms, 24 k-points, spin-polarised): 35 to 36 s each on 4 vCPUs (AMD EPYC).", "PBEsol+U search for the lowest filling of the orbitals (28 atoms, 9 k-points, spin-polarised, light settings): 32 s on 4 vCPUs (AMD EPYC).", "PBEsol+U relaxation, 2 runs (28 atoms, spin-polarised): 28 s (96 k-points, 2 steps) and 40 s (24 k-points, 9 steps) on 16 vCPUs (AMD EPYC).", "PBEsol+U single point with band energies, 3 runs (28 atoms, 96 k-points, spin-polarised): from 53 s (bands at 30 k-points) to 66 s (bands at 54 k-points) on 16 vCPUs (AMD EPYC), summing to 3.0 min.", "PBEsol+U DFPT permittivity and Born charges with their ground state (28 atoms, 36 k-points, further k-points of its own for the field's response, spin-polarised): 1.8 min on 16 vCPUs (AMD EPYC).", "phonopy, phonon spectrum and thermal properties from given force constants (28 atoms): 7 s on 4 vCPUs (AMD EPYC).", "phonopy, phonon spectrum and thermal properties from given force constants (28 atoms): 61 s on 1 vCPU (Intel Xeon).", "phonopy, phonon density of states from given force constants (28 atoms): 16 s on 1 vCPU (Intel Xeon).", "phonopy, phonon dispersion from given force constants (28 atoms): 1 s on 1 vCPU (Intel Xeon).", "Together these used 190 vCPU-hours."]}}